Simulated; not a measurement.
{"formula": "TlMo2O2Cl7", "space_group": "Pmmn", "property": "altermagnetism and spin splitting", "method": {"name": "r²SCAN+U+rVV10 (U = 2.7 eV on Mo)", "program": "dft", "known_error": "Its classing of a given order agreed with a second analysis for all 137 antiferromagnets in our tests, so it is as sure as the calculated order and structure."}, "notes": ["The values leave out spin–orbit coupling.", "The remaining notes are on the crystal's structure and ground state.", "r²SCAN+U+rVV10 can choose the wrong magnetic order, or give one to a crystal that really has none.", "A U can give moments to a compound with one d electron that really has none, as it does the metal SrVO₃, and VO₂, whose ions really pair."], "caution": "The crystal's structure or ground state is in some doubt; see the notes after the results.", "structure": {"origin_choice": 2, "cell": {"a": 6.894, "b": 9.517, "c": 8.813}, "sites": [["Tl", "2a", 0.25, 0.25, 0.0502], ["Mo", "4e", 0.25, 0.5659, 0.6777], ["O", "4e", 0.25, 0.0075, 0.5076], ["Cl", "2b", 0.25, 0.75, 0.9076], ["Cl", "4f", 0.5097, 0.25, 0.3996], ["Cl", "8g", 0.0085, 0.0559, 0.8061]], "relaxed_in": "r²SCAN+U+rVV10 (U = 2.7 eV on Mo)", "starting_structure": "a calculated one from the Materials Project"}, "values": {"is_altermagnet": false, "largest_spin_moment_within_a_sphere_μB": 0.4, "best_other_order_less_best_altermagnet_meV_per_magnetic_atom": -5.1}, "ground_state": {"method": "r²SCAN+U+rVV10", "program": "dft", "energy_above_hull_meV_per_atom": 34, "magnetic_order": "antiferromagnetic"}, "notes_on_the_results": {"notes": ["In the calculated order, spins are parallel out to 3.50 Å, and opposed in half of the Mo–Mo pairs at 4.82 Å and in none at 6.01 Å. The real crystal's pattern can be another.", "It isn't an altermagnet, since a translation takes one spin's atoms to the other's, which makes the two spins' bands the same at every k-point. Of the orders that were searched, the best altermagnet lies 5.1 meV per Mo higher. That compares the best order of each sort on the structure and k-points of the search's rougher runs, and so leaves out what each gains by relaxing.", "The remaining notes are on the crystal's structure and ground state.", "The gap in r²SCAN+U+rVV10 may be too narrow, but a U on Mo or W can also open a gap in a crystal that is really a metal."]}}